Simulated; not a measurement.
{"material": "amorphous Ge₁₃Se₅₁Te₃₆", "family": "infrared chalcogenide glasses", "design": {"base": "Se", "second": "Te", "second_percent": 36, "third": "Ge", "third_percent": 13, "fourth": null, "fourth_percent": 0}, "nominal_atomic_percent": {"Ge": 13.0, "Se": 51.0, "Te": 36.0}, "method": "One cell of this glass, which learned potentials quenched from the melt and DFT then relaxed. One cell's values scatter about the glass's. The melts were cooled under a load, which was chosen to bring six trial glasses near their measured densities. So fast a quench leaves more disorder than a real glass has, and the composition may really crystallise or unmix. VASP then calculated the cells in r²SCAN+rVV10 at one k-point, without spin. A cell counts as relaxed if no force is over 0.15 eV/Å. A learned potential proposes how the ions follow a strain or a field, and directions in which it slides are pinned. That can leave one cell's modulus a fifth too high. The moduli are Voigt's averages, an upper bound. Neighbours are counted within 0.4 Å of the sum of their covalent radii but not across four-membered rings, and their means are over the atoms. The mean bond length averages each kind of bond's median. The formation energy is from the elements' crystals and molecules, whose runs had their own cutoff and k-meshes, with no correction. The electrons' responses are plain r²SCAN's. The spectrum is of independent electrons on a finer mesh, with the empty bands raised by HSE06's shift. Tauc's line is fitted where α is 100,000 to 400,000 per cm. The index is at 1550 nm, from that spectrum alone. The index leaves out the defects' absorption, below the Tauc gap or under 0.25 eV in r²SCAN. A nearly gapless cell's index can be a fifth from the others'.", "check_against_measurements": {"summary": "Against measurements on chalcogenide films and glasses, this method's mean error, and its root-mean-square error in a change, were: density 3% low and 4% (32 cases, and 1 with no value); Young's modulus 14% low and 20% (32 cases); index 7% high and 11% (18 cases); dielectric constant κ 4% high and 24% (8 cases, and 2 with no value); Tauc gap 22% low and 29% (27 cases). Over amorphous materials of all sorts, they were 1% high and 2% for 50 bond lengths, and 1% high and 13% for 53 coordination numbers. Between like materials the Tauc gap did no better than predicting no change. There were too few cases to judge dielectric constant κ. No formation energy or thermal conductivity was compared.", "properties": {"density": {"bar": "met", "least_change_taken_as_resolved": "10%"}, "Young's modulus": {"bar": "missed, with an error in a change of 20%, against a bar of 13% and 44% for predicting no change", "least_change_taken_as_resolved": "22%"}, "refractive index": {"bar": "missed, with an error in a change of 11%, against a bar of 3.5% and 22% for predicting no change", "least_change_taken_as_resolved": "13%"}, "mean bond length": {"bar": "missed, with an error in a change of 2.7% among films, against a bar of 2% and 22% for predicting no change", "least_change_taken_as_resolved": "4%"}, "mean coordination number": {"bar": "missed, with an error in a change of 13% (15% among films), against a bar of 10% and 69% for predicting no change", "least_change_taken_as_resolved": "17%"}}, "failed": {"Tauc gap, between like materials": "an error in a change of 29%, against a bar of 9% and 24% for predicting no change"}}, "atoms_in_the_cell": {"Ge": 13, "Se": 51, "Te": 36}, "density_g_per_cm3": 4.814, "youngs_modulus_gpa": 14.978, "mean_coordination": 2.32, "mean_bond_length_angstrom": 2.519, "formation_energy_ev_per_atom": -0.013, "bulk_modulus_gpa": 13.928, "shear_modulus_gpa": 5.67, "failures": [], "structure_from_the_learned_potential": {"cubic_cell_side_angstrom": 14.771, "positions_angstrom": {"Ge": [[7.45, 9.406, 5.362], [1.971, 12.016, 0.038], [8.231, 3.07, 6.159], [3.488, 1.674, 8.632], [6.47, 0.824, 8.445], [0.795, 8.996, 13.168], [2.911, 12.154, 7.07], [11.617, 0.582, 3.849], [12.197, 9.092, 10.342], [10.502, 9.12, 7.168], [5.946, 12.021, 7.681], [4.408, 4.095, 13.651], [1.31, 5.711, 14.296]], "Se": [[0.166, 10.447, 0.141], [12.59, 11.36, 9.623], [10.514, 12.002, 10.46], [6.469, 4.682, 6.249], [9.137, 7.764, 5.76], [5.187, 1.484, 10.33], [9.957, 11.404, 6.939], [5.705, 8.144, 4.265], [11.781, 1.873, 8.257], [10.403, 3.985, 5.876], [11.22, 6.065, 0.593], [13.645, 7.281, 9.846], [12.759, 8.957, 6.467], [14.546, 1.066, 0.683], [10.092, 8.445, 9.416], [3.978, 10.816, 0.493], [7.618, 13.512, 8.379], [7.265, 7.006, 9.679], [6.12, 5.285, 12.543], [7.873, 1.329, 4.62], [11.969, 0.551, 10.142], [2.321, 4.451, 12.554], [1.759, 0.12, 9.228], [4.832, 12.642, 5.681], [4.114, 12.2, 9.15], [0.461, 4.314, 1.234], [13.553, 3.187, 0.011], [10.028, 14.537, 13.184], [8.496, 2.057, 8.334], [4.685, 4.791, 1.164], [0.495, 10.25, 11.166], [13.743, 0.207, 4.718], [3.078, 8.374, 12.956], [6.898, 9.868, 7.655], [14.67, 13.804, 12.072], [4.567, 1.732, 13.583], [1.39, 13.46, 1.795], [2.711, 4.623, 3.828], [8.223, 11.388, 4.258], [12.147, 11.627, 3.488], [2.365, 9.495, 10.044], [14.279, 7.017, 13.44], [1.279, 13.928, 7.162], [11.819, 9.184, 12.655], [11.209, 2.718, 2.986], [2.735, 0.886, 4.294], [4.873, 1.21, 6.757], [4.096, 7.577, 7.819], [1.898, 10.19, 6.267], [8.038, 4.774, 9.308], [2.639, 3.854, 8.114]], "Te": [[8.049, 9.156, 12.589], [3.481, 0.682, 1.88], [0.009, 7.669, 3.491], [4.851, 6.445, 10.067], [6.029, 12.852, 13.436], [9.229, 4.447, 0.265], [1.633, 11.571, 3.959], [7.74, 14.675, 12.097], [6.933, 1.529, 14.666], [5.979, 10.668, 11.696], [7.48, 11.008, 1.861], [9.182, 8.856, 1.196], [2.368, 13.439, 12.669], [13.96, 2.193, 6.922], [12.153, 12.412, 5.884], [9.101, 4.316, 11.983], [5.666, 2.65, 2.298], [13.242, 6.529, 7.201], [10.266, 1.615, 0.711], [4.308, 11.275, 3.058], [7.229, 7.204, 14.432], [10.464, 5.468, 8.039], [0.925, 2.698, 4.253], [3.049, 7.365, 0.536], [11.842, 4.501, 11.569], [2.089, 6.731, 5.053], [13.165, 5.551, 4.212], [6.821, 5.892, 3.993], [13.101, 2.079, 11.936], [9.794, 14.593, 5.545], [10.835, 6.975, 2.97], [0.272, 3.895, 9.022], [11.079, 13.573, 1.963], [10.907, 11.773, 12.985], [1.683, 7.408, 8.647], [13.251, 13.989, 14.316]]}}, "structure_relaxed_by_dft": {"cubic_cell_side_angstrom": 14.887, "positions_angstrom": {"Ge": [[7.448, 9.547, 5.523], [1.944, 11.969, 0.107], [8.326, 3.184, 6.131], [3.54, 1.66, 8.718], [6.513, 0.829, 8.443], [0.871, 9.012, 13.18], [2.944, 12.275, 7.19], [11.773, 0.497, 3.744], [12.199, 9.197, 10.434], [10.555, 9.314, 7.22], [5.974, 12.101, 7.829], [4.554, 4.023, 13.706], [1.481, 5.696, 14.305]], "Se": [[0.148, 10.403, 0.078], [12.674, 11.444, 9.723], [10.599, 12.122, 10.526], [6.411, 4.612, 6.176], [9.22, 7.968, 5.779], [5.309, 1.524, 10.367], [10.024, 11.597, 7.085], [5.739, 8.257, 4.406], [11.858, 1.992, 8.29], [10.501, 4.11, 5.862], [11.252, 6.207, 0.559], [13.63, 7.362, 9.882], [12.835, 9.15, 6.534], [14.747, 1.135, 0.604], [10.119, 8.543, 9.435], [3.985, 10.834, 0.598], [7.662, 13.631, 8.456], [7.168, 6.912, 9.576], [6.176, 5.382, 12.672], [8.102, 1.542, 4.456], [11.909, 0.63, 10.191], [2.44, 4.308, 12.617], [1.787, 0.117, 9.304], [4.89, 12.684, 5.795], [4.129, 12.318, 9.291], [0.613, 4.396, 1.211], [13.826, 3.301, 14.858], [10.214, 14.549, 13.32], [8.548, 2.064, 8.263], [4.752, 4.744, 1.11], [0.488, 10.272, 11.197], [13.864, 0.064, 4.676], [3.196, 8.504, 13.011], [6.926, 9.934, 7.852], [14.87, 13.836, 12.115], [4.704, 1.637, 13.701], [1.279, 13.424, 1.824], [2.805, 4.416, 3.958], [8.178, 11.628, 4.538], [12.146, 11.705, 3.439], [2.285, 9.535, 9.934], [14.554, 6.944, 13.374], [1.353, 14.101, 7.2], [11.868, 9.194, 12.73], [11.683, 2.702, 2.909], [2.772, 0.705, 4.224], [4.859, 1.18, 6.796], [4.065, 7.47, 8.028], [1.955, 10.285, 6.422], [8.129, 4.741, 9.518], [2.637, 3.814, 8.156]], "Te": [[8.161, 9.069, 12.397], [3.38, 0.52, 1.745], [0.246, 7.658, 3.703], [4.811, 6.264, 10.261], [6.296, 12.837, 13.537], [9.167, 4.703, 0.509], [1.607, 11.607, 4.133], [7.9, 14.773, 12.288], [6.98, 1.447, 0.027], [6.096, 10.74, 11.746], [7.333, 11.559, 2.139], [9.123, 9.551, 1.331], [2.382, 13.423, 12.864], [14.092, 2.114, 7.064], [12.159, 12.589, 5.845], [9.054, 4.378, 12.045], [5.506, 2.545, 2.283], [13.224, 6.708, 7.301], [10.319, 2.185, 0.772], [4.282, 11.323, 3.169], [7.397, 7.928, 14.792], [10.627, 5.584, 8.035], [1.003, 2.513, 4.243], [3.188, 7.381, 0.423], [11.807, 4.555, 11.671], [1.987, 6.351, 5.368], [13.104, 5.806, 4.181], [6.773, 5.975, 4.015], [13.075, 2.129, 11.931], [9.869, 14.776, 5.436], [11.04, 7.201, 2.914], [0.303, 3.77, 9.141], [11.156, 13.544, 1.898], [10.933, 11.888, 13.058], [1.664, 7.227, 8.887], [13.453, 14.189, 14.331]]}}, "run_times": ["melt and quench on a learned NEP in LAMMPS, and an anneal on PET-MAD-S 1.6, 6 runs (100 atoms): 1,336 to 1,431 s each on 4 vCPUs (AMD EPYC).", "r²SCAN+rVV10 relaxation in VASP, 6 runs (100 atoms): 754 to 2,055 s each on 16 vCPUs (AMD EPYC, Intel Xeon).", "r²SCAN response to a field in VASP, 4 runs (100 atoms): 2,480 to 11,367 s each on 16 vCPUs (AMD EPYC, Intel Xeon).", "r²SCAN+rVV10 force constants in VASP, 2 runs (100 atoms): 712 to 726 s each on 16 vCPUs (AMD EPYC, Intel Xeon).", "r²SCAN+rVV10 elastic constants in VASP, 6 runs (100 atoms): 1,032 to 1,551 s each on 16 vCPUs (AMD EPYC, Intel Xeon).", "HSE06 levels in VASP, 4 runs (100 atoms): 237 to 320 s each on 16 vCPUs (AMD EPYC, Intel Xeon).", "r²SCAN optical spectrum in VASP, 4 runs (100 atoms): 794 to 1,422 s each on 16 vCPUs (AMD EPYC)."]}